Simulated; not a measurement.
{"formula": "BaHfN2", "space_group": "P4/nmm", "property": "lattice thermal conductivity", "of": {"temperature_K": 600}, "method": {"name": "the phonons' Boltzmann equation with three-phonon, four-phonon and isotope scattering, and wave-like tunnelling between branches, on forces from r²SCAN", "program": "The DFT code, phono3py 4.13 and FourPhonon 1.3, with our own scripts for the force constants", "known_error": "In our test of r²SCAN near 300 K on 44 crystals that are bonded in three dimensions, it lay typically 13% above single crystals' measured values and 50% above polycrystals', and one in ten was off by a factor of 2."}, "notes": ["The crystal is taken as perfectly ordered, and any mixing of its elements on one kind of site, as in a solid solution, would usually lower the conductivity, and greatly if their masses differ widely.", "The conductivity is a mean over directions, for the perfect lattice as it is at 0 K, whether or not that survives to this temperature.", "The force constants were fitted to the forces in 90 randomly displaced supercells, with Born charges found by perturbation theory with r²SCAN.", "The strongest bonds set the cubic forces' share, which says little of a loosely held atom.", "The carriers' medians are weighted by the heat that each mode carries, and that of the free path needn't be the product of the other two. These medians follow whichever modes still carry the heat, so more scattering can raise them.", "Branches are counted from the lowest at each wavevector.", "The phonons' mesh has 1,183 wavevectors, and a listed mode's share of the heat is that of all its equivalent wavevectors together. The modes nearest Γ also stand for the longer waves that the mesh misses, so their shares, and those of the lowest frequencies, depend on the mesh. The four-phonon rates are sampled at random, so the lifetime and share of a mode that is scattered mostly that way can be far off.", "Tunnelling between branches is in the conductivity, and is left out of the shares of the heat and of the medians.", "The grains' walls are taken to scatter every phonon. The values by axis within one grain have the bulk crystal's tunnelling.", "Wavevectors q are in the reciprocal axes of the conventional cell.", "The values leave out spin–orbit coupling.", "The remaining notes are on the crystal's structure and ground state.", "The gap in r²SCAN is typically 20 to 30% too narrow, by our tests."], "caution": "Some of these results are doubtful; see the notes after them.", "values": {"conductivity_W_per_m_K": 3.2, "conductivity_by_axis_W_per_m_K": {"a": 3.7, "b": 3.7, "c": 2.2}, "isotopically_pure_conductivity_W_per_m_K": 3.2, "conductivity_in_100_nm_grains_W_per_m_K": 2.7, "conductivity_by_axis_within_one_100_nm_grain_W_per_m_K": {"a": 3.2, "b": 3.2, "c": 1.9}, "frequency_below_which_heat_is_carried_in_100_nm_grains_cm-1": {"50%": 95, "90%": 489}, "percent_of_heat_by_the_lowest_three_branches_in_100_nm_grains": 40, "lattice_thermal_diffusivity_mm2_per_s": 1.5, "isochoric_heat_capacity_MJ_per_m3_K": 2.18, "heat_carriers": {"median_free_path_nm": 5.2, "median_speed_km_per_s": 2.3, "median_lifetime_ps": 2.9, "percent_of_heat_capacity_that_carries_half_the_heat": 5.3}, "frequency_below_which_heat_is_carried_cm-1": {"50%": 78, "90%": 451}, "percent_of_heat_by_frequency_cm-1": {"0 to 100": 60, "100 to 200": 15, "200 to 300": 5, "300 to 400": 6, "400 to 500": 6, "500 to 600": 6, "over 600": 2}, "percent_of_heat_by_branch": {"1": 20, "2": 13, "3": 16, "4": 4, "5": 6, "6": 4, "7 to 24": 39}, "modes_that_carry_the_most_heat": [{"branch": 3, "at": "q = (1/13, 0, 0)", "equivalent_wavevectors": 4, "frequency_cm-1": 29, "speed_km_per_s": 4.5, "lifetime_ps": 21, "percent_of_heat": 2.7}, {"branch": 1, "at": "q = (1/13, 0, 0)", "equivalent_wavevectors": 4, "frequency_cm-1": 14, "speed_km_per_s": 2.4, "lifetime_ps": 62, "percent_of_heat": 2.2}, {"branch": 3, "at": "q = (1/13, 0, 1/7)", "equivalent_wavevectors": 8, "frequency_cm-1": 37, "speed_km_per_s": 4.3, "lifetime_ps": 11, "percent_of_heat": 2.2}, {"branch": 3, "at": "q = (1/13, 1/13, 1/7)", "equivalent_wavevectors": 8, "frequency_cm-1": 51, "speed_km_per_s": 4.7, "lifetime_ps": 7.7, "percent_of_heat": 1.6}, {"branch": 2, "at": "q = (1/13, 0, 1/7)", "equivalent_wavevectors": 8, "frequency_cm-1": 25, "speed_km_per_s": 3.1, "lifetime_ps": 16, "percent_of_heat": 1.6}, {"branch": 2, "at": "q = (1/13, 0, 0)", "equivalent_wavevectors": 4, "frequency_cm-1": 22, "speed_km_per_s": 3.3, "lifetime_ps": 21, "percent_of_heat": 1.5}, {"branch": 1, "at": "q = (1/13, 0, 1/7)", "equivalent_wavevectors": 8, "frequency_cm-1": 19, "speed_km_per_s": 2.2, "lifetime_ps": 26, "percent_of_heat": 1.3}, {"branch": 3, "at": "q = (1/13, 1/13, 0)", "equivalent_wavevectors": 4, "frequency_cm-1": 48, "speed_km_per_s": 5.1, "lifetime_ps": 9.0, "percent_of_heat": 1.3}], "heat_capacity_weighted_anharmonic_linewidth_percent_of_frequency": 4.0, "cubic_forces_at_classical_thermal_displacements_percent_of_harmonic": 20, "four_phonon_percent_of_heat_carrying_phonons_scattering": 18, "tunnelling_percent_of_conductivity": 9}, "structure": {"origin_choice": 2, "cell": {"a": 4.132, "c": 8.394}, "sites": [["Ba", "2c", 0.25, 0.25, 0.3486], ["Hf", "2c", 0.25, 0.25, 0.9145], ["N", "2a", 0.75, 0.25, 0], ["N", "2c", 0.25, 0.25, 0.679]], "relaxed_in": "r²SCAN", "starting_structure": "a calculated one from the Materials Project"}, "ground_state": {"method": "r²SCAN", "program": "dft", "energy_above_hull_meV_per_atom": 0, "magnetic_order": "none"}, "notes_on_the_results": {"notes": ["The conductivity would be 24% higher without four-phonon scattering, and 2% lower in the relaxation-time approximation.", "Our own correction for the longest sound waves, which phono3py's mesh samples poorly, gives 7% of the conductivity.", "Tunnelling isn't calculated again for the mean values without four-phonon scattering, with one isotope of each element and in grains, but is held at 0.28 W/(m K).", "By the fitted force constants, the lowest optical mode at Γ is 70 cm⁻¹, moving the atoms mostly perpendicular to c, with 60% of its kinetic energy on Ba and 34% on Hf; and the lowest mode of the waves that double the cell, at Z, is 35 cm⁻¹, moving the atoms mostly perpendicular to c, with 75% of its kinetic energy on Hf, 14% on Ba and 12% on N. Under 40 cm⁻¹ the fit can be off by tens of cm⁻¹, and can hide a weak instability.", "A separate calculation of its harmonic spectrum, by frozen waves, found no imaginary mode at its own wavevectors."]}, "run_times": {"this_property": ["Drawing of randomly displaced supercells: 1 s on 4 vCPUs (AMD EPYC).", "r²SCAN single point, 82 runs: from 12 s (24 atoms, 12 k-points) to 37 s (32 atoms, 12 k-points) on 4 vCPUs (AMD EPYC), summing to 33 min.", "r²SCAN single point, 12 runs: from 11 s (40 atoms, 12 k-points) to 26 s (40 atoms, 3×3×3 k-mesh) on 16 vCPUs (AMD EPYC), summing to 3.1 min.", "r²SCAN DFPT permittivity and Born charges with their ground state (8 atoms, 100 k-points, further k-points of its own for the field's response): 47 s on 4 vCPUs (AMD EPYC).", "phono3py and FourPhonon, phonon Boltzmann transport with three-phonon scattering and randomly sampled four-phonon processes, after a fit of force constants to given forces (8 atoms, 1,183 three-phonon q-points): 4.0 min on 16 vCPUs (AMD EPYC).", "Together these used 4.2 vCPU-hours."]}}